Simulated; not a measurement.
{"formula": "Lu2Mo3O12", "space_group": "C2/c", "property": "elastic stiffness", "method": {"name": "r²SCAN, from the stresses under strains of about 1% with the atoms relaxed, at 0 K", "program": "dft", "known_error": "In our tests of r²SCAN on semiconductors and insulators without moments, the bulk modulus was typically 6% from the measured one (167 crystals), and the shear modulus 4%, mostly too high (57)."}, "notes": ["The constants are the independent ones, in Voigt's notation, with x along a and y in the plane of a and b.", "The first three moduli are a polycrystal's, as Hill's means of Reuss's and Voigt's bounds, and they give the sound speeds and the Debye temperature. The hydrostatic bulk modulus is a single crystal's, in the limit of zero pressure. The minimum conductivity is Cahill's estimate of what vibrations alone would carry in the same solid fully disordered, at high temperature, and isn't the crystal's.", "An elastically stable crystal can still have unstable vibrations.", "The remaining notes are on the crystal's structure and ground state.", "In a wide-gap oxide of Ti, V, Nb, Ta, Mo or W, the gap in r²SCAN is typically 0 to 15% below the measured edge of absorption, by our tests."], "values": {"bulk_modulus_GPa": 85.4, "shear_modulus_GPa": 38.9, "young_modulus_GPa": 101, "poisson_ratio": 0.3, "elastically_stable": true, "elastic_constants_GPa": {"C11": 150, "C12": 32.1, "C13": 75.8, "C22": 135, "C23": 65.8, "C33": 147, "C44": 33.5, "C55": 38.0, "C66": 44.3, "C15": 0.9, "C25": 2.4, "C35": -12.2, "C46": -1.0}, "density_g_per_cm3": 6.29, "hydrostatic_bulk_modulus_GPa": 84.1, "bulk_modulus_bounds_GPa": [84.1, 86.7], "shear_modulus_bounds_GPa": [37.5, 40.4], "universal_anisotropy_index": 0.42, "bulk_over_shear_modulus": 2.19, "young_moduli_along_x_y_z_GPa": [109, 104, 85.1], "linear_compressibilities_along_x_y_z_per_TPa": [4.45, 5.29, 2.16], "longitudinal_sound_speed_km_per_s": 4.67, "transverse_sound_speed_km_per_s": 2.49, "mean_sound_speed_km_per_s": 2.78, "debye_temperature_K": 353, "minimum_lattice_thermal_conductivity_W_per_m_K": 0.98}, "structure": {"cell": {"a": 7.421, "b": 11.173, "c": 11.193, "beta": 109.12}, "sites": [["Lu", "8f", 0.1669, 0.123, 0.0902], ["Mo", "4e", 0, 0.8716, 0.25], ["Mo", "8f", 0.1492, 0.388, 0.5594], ["O", "8f", 0.0569, 0.4613, 0.9159], ["O", "8f", 0.0515, 0.2809, 0.4439], ["O", "8f", 0.1299, 0.207, 0.8934], ["O", "8f", 0.133, 0.0463, 0.457], ["O", "8f", 0.1729, 0.0381, 0.7205], ["O", "8f", 0.2348, 0.313, 0.7067]], "relaxed_in": "r²SCAN", "starting_structure": "a guess, made by putting other elements into another crystal's structure, and relaxing or resizing it with learned potentials"}, "ground_state": {"method": "r²SCAN", "program": "dft", "energy_above_hull_meV_per_atom": 8, "magnetic_order": "none"}, "notes_on_the_results": {"notes": ["The remaining notes are on the crystal's structure and ground state.", "The crystal lies 8 meV per atom above another structure of this formula, one from the Materials Project in space group Pbcn."]}, "run_times": {"this_property": ["r²SCAN relaxation in a fixed cell for the elastic constants, 9 runs (34 atoms, 45 k-points): from 14 s (3 steps) to 80 s (6 steps) on 16 vCPUs, summing to 6.2 min."]}}